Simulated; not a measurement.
{"material": "amorphous Ta₂O₅ on SiGe₃", "family": "amorphous insulators on silicon, germanium and other cubic channels", "design": {"channel": "SiGe3", "host": "Ta", "guest": null, "share": 0.2, "nitrogen": 0}, "what": "one periodic stack of amorphous Ta₂O₅ and SiGe₃(001), with two interfaces", "formula": "Ta34Ge64O101Si24", "method": "A stack is periodic, with two abrupt interfaces on SiGe₃(001), and has no native oxide, interlayer, hydrogen or fixed charge. The insulator has just enough extra anions to take the electrons of the faces' cut bonds. The channel is an unstrained, ordered cell of eight atoms, and not a random alloy. The insulator was melted and quenched between the faces by the learned potential PET-MAD, with every mass set to 25 u, under restraints that keep the channel whole, its back bonds free of anions, the anions apart and the film unpolarised. Then r²SCAN relaxed it for up to about eight steps at one k-point, with the channel's inner planes held, and lined up the two sides by the potentials at their atoms. The insulator's edges are medians over 6 cells of the glass alone, which PET-MAD quenched and r²SCAN relaxed. They are from PBE0 with 1/ε∞ of exact exchange, in one snapshot of PET-MAD's zero-point and 300 K vibrations. The channel's edges are HSE06's at r²SCAN's lattice, with the valence edge raised as spin–orbit coupling raises r²SCAN's. The code is our DFT code, but for the channel's lattice and spin–orbit shift and the glass's ε∞, which are VASP's.", "check_against_measurements": {"summary": "This method failed its check, against internal photoemission from one group on 12 channels and photoemission from seven groups on silicon. Between channels, a change in the insulator's conduction edge over the channel's valence edge was 0.68 eV off (root mean square), where 0.5 was allowed and predicting no change gives 0.70. A change of insulator was 0.69 eV off for electrons, against 0.64, and 0.87 for holes, against 0.92. Without silica, both were about twice as far off as predicting no change. Against internal photoemission, the conduction edges of insulators other than silica lay 0.5 eV too low on silicon, on average, and 0.5 eV too high on germanium. Barriers for holes were 0.7 eV too high on average, and Al₂O₃'s and HfO₂'s on silicon 0.9 to 2.3 eV too high. Nine of the alloy channels weren't compared, SiGe among them. The channel's gap, which the barrier for electrons subtracts, is unchecked, as are the density, the permittivity and the bonds.", "properties": {}}, "caveats": ["The potential feels no long-range field, and it sets where the ions near the interface end up, and so the interface's dipole. Melting eight pairs again in r²SCAN moved their mean barriers by up to 0.7 eV, and the standard errors leave that out.", "A stack has a gap if r²SCAN gives it over 0.3 eV at its one k-point. The others are averaged in, and the mean is unsound if they are the majority.", "By our own rule, a cell is partly crystallised if its cations' strongest Bragg peak is over half a perfect crystal's. Glassy ones have 0.15 to 0.4 of it, and some lie between.", "The hybrid's gaps of these glasses can miss those of real films by about 2 eV either way. Silica's is 9.9 eV against a measured 8.9 (Afanas'ev and Stesmans, 2000)."], "this_stack": {"electron_barrier_ev": 1.641, "hole_barrier_ev": 3.22, "r2scan_gap_at_one_k_point_ev": 1.156}, "mean_of_all_stacks": {"electron_barrier_ev": 1.338, "hole_barrier_ev": 3.524, "percent_with_a_gap": 100.0}, "partly_crystallised": false, "strongest_bragg_peak_of_the_cations": 0.289, "mean_atom_of_the_channel_faces": {"bonds_to_insulator_anions": 2.125, "bonds_to_insulator_cations": 0.0, "bonds_along_the_face": 0.0, "share_with_under_four_bonds": 0.0}, "largest_force_left_ev_angstrom": 0.108, "quench_ps": 14.4, "structure_from_learned_potential": {"lattice_angstrom": [[11.229, 0.0, 0.0], [0.0, 11.229, 0.0], [0.0, 0.0, 32.232]], "sites_fractional": [["Ge", 0.0303, 0.0083, 0.431], ["Ge", 0.2315, 0.2352, 0.434], ["Ge", 0.0186, 0.5258, 0.4307], ["Ge", 0.2348, 0.725, 0.4501], ["Ge", 0.5203, 0.0181, 0.426], ["Ge", 0.7278, 0.2368, 0.4381], ["Ge", 0.5358, 0.5338, 0.436], ["Ge", 0.7426, 0.7496, 0.4287], ["Ge", 0.3695, 0.1286, 0.3889], ["Ge", 0.374, 0.6297, 0.396], ["Ge", 0.8739, 0.1248, 0.3947], ["Ge", 0.8801, 0.6313, 0.3875], ["Si", 0.1316, 0.3826, 0.3914], ["Si", 0.1417, 0.8634, 0.3916], ["Si", 0.6318, 0.3824, 0.3929], ["Si", 0.6318, 0.8813, 0.3852], ["Si", 0.2488, 0.9964, 0.3483], ["Si", 0.2555, 0.5031, 0.3498], ["Si", 0.7562, 0.0051, 0.3473], ["Si", 0.7526, 0.5006, 0.3487], ["Ge", 0.0015, 0.2546, 0.3505], ["Ge", 0.0069, 0.7584, 0.3474], ["Ge", 0.504, 0.2574, 0.3496], ["Ge", 0.4978, 0.7519, 0.349], ["Ge", 0.1264, 0.1236, 0.3048], ["Ge", 0.3736, 0.3764, 0.3048], ["Ge", 0.1264, 0.6236, 0.3048], ["Ge", 0.3736, 0.8764, 0.3048], ["Ge", 0.6264, 0.1236, 0.3048], ["Ge", 0.8736, 0.3764, 0.3048], ["Ge", 0.6264, 0.6236, 0.3048], ["Ge", 0.8736, 0.8764, 0.3048], ["Ge", 0.0014, 0.9986, 0.2603], ["Ge", 0.2486, 0.2514, 0.2603], ["Ge", 0.0014, 0.4986, 0.2603], ["Ge", 0.2486, 0.7514, 0.2603], ["Ge", 0.5014, 0.9986, 0.2603], ["Ge", 0.7486, 0.2514, 0.2603], ["Ge", 0.5014, 0.4986, 0.2603], ["Ge", 0.7486, 0.7514, 0.2603], ["Ge", 0.3736, 0.1236, 0.2168], ["Ge", 0.3736, 0.6236, 0.2168], ["Ge", 0.8736, 0.1236, 0.2168], ["Ge", 0.8736, 0.6236, 0.2168], ["Si", 0.1264, 0.3764, 0.2168], ["Si", 0.1264, 0.8764, 0.2168], ["Si", 0.6264, 0.3764, 0.2168], ["Si", 0.6264, 0.8764, 0.2168], ["Si", 0.2486, 0.9986, 0.1742], ["Si", 0.2486, 0.4986, 0.1742], ["Si", 0.7486, 0.9986, 0.1742], ["Si", 0.7486, 0.4986, 0.1742], ["Ge", 0.0014, 0.2514, 0.1742], ["Ge", 0.0014, 0.7514, 0.1742], ["Ge", 0.5014, 0.2514, 0.1742], ["Ge", 0.5014, 0.7514, 0.1742], ["Ge", 0.1264, 0.1236, 0.1306], ["Ge", 0.3736, 0.3764, 0.1306], ["Ge", 0.1264, 0.6236, 0.1306], ["Ge", 0.3736, 0.8764, 0.1306], ["Ge", 0.6264, 0.1236, 0.1306], ["Ge", 0.8736, 0.3764, 0.1306], ["Ge", 0.6264, 0.6236, 0.1306], ["Ge", 0.8736, 0.8764, 0.1306], ["Ge", 0.0045, 0.9997, 0.0844], ["Ge", 0.2514, 0.2503, 0.0818], ["Ge", 0.0051, 0.496, 0.088], ["Ge", 0.2538, 0.7482, 0.0846], ["Ge", 0.4919, 0.0065, 0.087], ["Ge", 0.7521, 0.2511, 0.0865], ["Ge", 0.5029, 0.4989, 0.0831], ["Ge", 0.7449, 0.755, 0.0866], ["Ge", 0.3786, 0.1223, 0.0357], ["Ge", 0.3731, 0.6201, 0.0366], ["Ge", 0.8743, 0.1248, 0.0417], ["Ge", 0.8742, 0.6215, 0.0489], ["Si", 0.1293, 0.3865, 0.0407], ["Si", 0.1331, 0.8763, 0.0417], ["Si", 0.642, 0.3829, 0.0419], ["Si", 0.6183, 0.8863, 0.0462], ["Si", 0.2695, 0.9692, 0.9954], ["Si", 0.2165, 0.5308, 0.994], ["Si", 0.7278, 0.0152, 0.0031], ["Si", 0.7734, 0.5019, 0.0], ["Ge", 0.9704, 0.2897, 0.0025], ["Ge", 0.0102, 0.7308, 0.0056], ["Ge", 0.5405, 0.2421, 0.9989], ["Ge", 0.4894, 0.7784, 0.9968], ["O", 0.0138, 0.8389, 0.8678], ["O", 0.7602, 0.6484, 0.5777], ["O", 0.0392, 0.5195, 0.7054], ["O", 0.8116, 0.4933, 0.7505], ["Ta", 0.2116, 0.933, 0.7638], ["O", 0.2925, 0.2262, 0.5905], ["O", 0.9056, 0.7169, 0.7136], ["O", 0.194, 0.0148, 0.9559], ["O", 0.5307, 0.0167, 0.9194], ["O", 0.1987, 0.8792, 0.8163], ["Ta", 0.4456, 0.8789, 0.9024], ["O", 0.0506, 0.7091, 0.6041], ["O", 0.305, 0.3696, 0.7355], ["O", 0.2946, 0.2822, 0.481], ["Ta", 0.9122, 0.3389, 0.622], ["O", 0.7663, 0.2825, 0.4877], ["Ta", 0.2155, 0.7278, 0.6097], ["O", 0.7733, 0.8771, 0.8134], ["Ta", 0.1606, 0.7537, 0.8625], ["O", 0.9247, 0.4457, 0.4632], ["O", 0.3054, 0.772, 0.8926], ["O", 0.6574, 0.1217, 0.9799], ["Ta", 0.9005, 0.084, 0.7677], ["O", 0.2096, 0.6228, 0.6598], ["O", 0.5319, 0.2575, 0.9419], ["Ta", 0.8693, 0.8951, 0.5201], ["O", 0.6218, 0.785, 0.6391], ["Ta", 0.4032, 0.3597, 0.8445], ["O", 0.0123, 0.2337, 0.9541], ["O", 0.6113, 0.1303, 0.4522], ["O", 0.9194, 0.7502, 0.9605], ["O", 0.534, 0.6734, 0.5538], ["Ta", 0.951, 0.2237, 0.8996], ["O", 0.3257, 0.1754, 0.6815], ["O", 0.2076, 0.8597, 0.5676], ["O", 0.9455, 0.0295, 0.8196], ["O", 0.6395, 0.6477, 0.4491], ["O", 0.0697, 0.3114, 0.6104], ["O", 0.8875, 0.1563, 0.6269], ["O", 0.9988, 0.4617, 0.8085], ["O", 0.2569, 0.0844, 0.5264], ["Ta", 0.2006, 0.469, 0.6981], ["O", 0.137, 0.8143, 0.7209], ["O", 0.7466, 0.0304, 0.5146], ["O", 0.8807, 0.262, 0.8433], ["Ta", 0.6395, 0.5222, 0.7897], ["O", 0.2792, 0.8316, 0.6495], ["O", 0.3207, 0.6533, 0.4927], ["O", 0.092, 0.62, 0.8921], ["O", 0.17, 0.6415, 0.821], ["Ta", 0.9903, 0.0333, 0.6167], ["O", 0.4171, 0.24, 0.8001], ["Ta", 0.5894, 0.1755, 0.7927], ["O", 0.8481, 0.9699, 0.7248], ["O", 0.925, 0.5165, 0.625], ["O", 0.269, 0.0899, 0.7622], ["O", 0.2231, 0.8609, 0.481], ["Ta", 0.1607, 0.9549, 0.5237], ["O", 0.7415, 0.1074, 0.7806], ["O", 0.2699, 0.5953, 0.733], ["O", 0.0048, 0.9609, 0.485], ["O", 0.3081, 0.6274, 0.5777], ["O", 0.9721, 0.5062, 0.5408], ["O", 0.1313, 0.088, 0.634], ["Ta", 0.4124, 0.5739, 0.5311], ["Ta", 0.9267, 0.6228, 0.5767], ["Ta", 0.8717, 0.5268, 0.6984], ["Ta", 0.2964, 0.7329, 0.7014], ["O", 0.4493, 0.443, 0.8937], ["O", 0.3471, 0.8532, 0.7418], ["Ta", 0.8565, 0.3673, 0.8006], ["O", 0.0178, 0.2542, 0.5138], ["O", 0.4966, 0.4658, 0.8112], ["O", 0.4958, 0.9507, 0.476], ["O", 0.561, 0.7771, 0.9449], ["O", 0.7823, 0.8756, 0.5718], ["Ta", 0.5822, 0.0327, 0.5177], ["O", 0.6168, 0.6798, 0.8068], ["O", 0.7258, 0.5972, 0.965], ["O", 0.12, 0.6337, 0.9849], ["O", 0.5253, 0.8454, 0.8545], ["O", 0.7929, 0.8283, 0.4734], ["Ta", 0.6458, 0.7765, 0.5837], ["Ta", 0.6398, 0.1462, 0.9047], ["Ta", 0.6194, 0.852, 0.8006], ["O", 0.0336, 0.3795, 0.8876], ["O", 0.7834, 0.7935, 0.891], ["O", 0.2594, 0.482, 0.9492], ["Ta", 0.103, 0.4933, 0.8527], ["O", 0.8691, 0.4043, 0.9836], ["O", 0.3272, 0.9971, 0.8855], ["O", 0.3765, 0.4105, 0.5465], ["O", 0.1047, 0.6361, 0.4567], ["O", 0.0526, 0.9945, 0.7467], ["O", 0.1224, 0.3099, 0.6904], ["Ta", 0.2421, 0.1218, 0.9108], ["O", 0.6808, 0.3277, 0.7841], ["O", 0.9667, 0.9004, 0.6517], ["O", 0.4983, 0.1737, 0.5339], ["O", 0.2832, 0.4091, 0.6496], ["O", 0.5604, 0.9199, 0.5585], ["O", 0.2736, 0.2314, 0.9566], ["O", 0.8461, 0.3696, 0.6762], ["O", 0.5803, 0.2199, 0.8547], ["O", 0.6271, 0.8158, 0.7399], ["O", 0.1365, 0.1156, 0.4472], ["O", 0.9319, 0.0489, 0.9019], ["Ta", 0.3611, 0.2146, 0.7373], ["O", 0.5451, 0.0074, 0.7958], ["Ta", 0.9703, 0.8629, 0.7089], ["O", 0.3733, 0.8789, 0.9748], ["O", 0.9267, 0.2465, 0.76], ["O", 0.1127, 0.1587, 0.8796], ["Ta", 0.6124, 0.7, 0.6979], ["O", 0.7405, 0.6116, 0.6736], ["O", 0.9453, 0.7529, 0.5333], ["O", 0.8301, 0.3399, 0.5719], ["O", 0.2494, 0.4174, 0.838], ["O", 0.5269, 0.1901, 0.736], ["Ta", 0.874, 0.9379, 0.8643], ["Ta", 0.9023, 0.3571, 0.5149], ["O", 0.4353, 0.389, 0.9937], ["Ta", 0.7583, 0.7614, 0.9451], ["O", 0.0027, 0.9907, 0.5592], ["Ta", 0.3463, 0.2465, 0.5368], ["O", 0.3505, 0.2426, 0.8862], ["O", 0.4516, 0.6912, 0.6832], ["O", 0.7847, 0.2309, 0.9162], ["O", 0.76, 0.9181, 0.9672], ["O", 0.5924, 0.5701, 0.7343], ["Ta", 0.3783, 0.359, 0.9404], ["O", 0.723, 0.0302, 0.8746], ["Ta", 0.2133, 0.2547, 0.6442], ["O", 0.5017, 0.495, 0.487], ["O", 0.7652, 0.4911, 0.8283]]}, "structure_after_r2scan": {"lattice_angstrom": [[11.229, 0.0, 0.0], [0.0, 11.229, 0.0], [0.0, 0.0, 32.232]], "sites_fractional": [["Ge", 0.0269, 0.0051, 0.43], ["Ge", 0.2273, 0.2288, 0.4338], ["Ge", 0.0195, 0.5197, 0.431], ["Ge", 0.2331, 0.7191, 0.4477], ["Ge", 0.5175, 0.0118, 0.4263], ["Ge", 0.7231, 0.2298, 0.4371], ["Ge", 0.5355, 0.5269, 0.436], ["Ge", 0.7376, 0.7446, 0.4286], ["Ge", 0.3678, 0.1236, 0.3897], ["Ge", 0.3739, 0.6233, 0.3969], ["Ge", 0.8707, 0.1205, 0.3951], ["Ge", 0.8787, 0.6268, 0.389], ["Si", 0.1307, 0.3783, 0.3914], ["Si", 0.1381, 0.8609, 0.3917], ["Si", 0.6312, 0.378, 0.3931], ["Si", 0.6302, 0.8782, 0.3854], ["Si", 0.2464, 0.9939, 0.348], ["Si", 0.2542, 0.5003, 0.3495], ["Si", 0.7541, 0.0025, 0.3469], ["Si", 0.7513, 0.4988, 0.3485], ["Ge", 0.9993, 0.2516, 0.3503], ["Ge", 0.0038, 0.7552, 0.3473], ["Ge", 0.502, 0.2543, 0.3494], ["Ge", 0.4955, 0.7488, 0.349], ["Ge", 0.1264, 0.1236, 0.3048], ["Ge", 0.3736, 0.3764, 0.3048], ["Ge", 0.1264, 0.6236, 0.3048], ["Ge", 0.3736, 0.8764, 0.3048], ["Ge", 0.6264, 0.1236, 0.3048], ["Ge", 0.8736, 0.3764, 0.3048], ["Ge", 0.6264, 0.6236, 0.3048], ["Ge", 0.8736, 0.8764, 0.3048], ["Ge", 0.0014, 0.9986, 0.2603], ["Ge", 0.2486, 0.2514, 0.2603], ["Ge", 0.0014, 0.4986, 0.2603], ["Ge", 0.2486, 0.7514, 0.2603], ["Ge", 0.5014, 0.9986, 0.2603], ["Ge", 0.7486, 0.2514, 0.2603], ["Ge", 0.5014, 0.4986, 0.2603], ["Ge", 0.7486, 0.7514, 0.2603], ["Ge", 0.3736, 0.1236, 0.2168], ["Ge", 0.3736, 0.6236, 0.2168], ["Ge", 0.8736, 0.1236, 0.2168], ["Ge", 0.8736, 0.6236, 0.2168], ["Si", 0.1264, 0.3764, 0.2168], ["Si", 0.1264, 0.8764, 0.2168], ["Si", 0.6264, 0.3764, 0.2168], ["Si", 0.6264, 0.8764, 0.2168], ["Si", 0.2486, 0.9986, 0.1742], ["Si", 0.2486, 0.4986, 0.1742], ["Si", 0.7486, 0.9986, 0.1742], ["Si", 0.7486, 0.4986, 0.1742], ["Ge", 0.0014, 0.2514, 0.1742], ["Ge", 0.0014, 0.7514, 0.1742], ["Ge", 0.5014, 0.2514, 0.1742], ["Ge", 0.5014, 0.7514, 0.1742], ["Ge", 0.1264, 0.1236, 0.1306], ["Ge", 0.3736, 0.3764, 0.1306], ["Ge", 0.1264, 0.6236, 0.1306], ["Ge", 0.3736, 0.8764, 0.1306], ["Ge", 0.6264, 0.1236, 0.1306], ["Ge", 0.8736, 0.3764, 0.1306], ["Ge", 0.6264, 0.6236, 0.1306], ["Ge", 0.8736, 0.8764, 0.1306], ["Ge", 0.0026, 0.0003, 0.0852], ["Ge", 0.2507, 0.2494, 0.0823], ["Ge", 0.005, 0.495, 0.0885], ["Ge", 0.253, 0.7467, 0.085], ["Ge", 0.4904, 0.0061, 0.0875], ["Ge", 0.7516, 0.2499, 0.0866], ["Ge", 0.5014, 0.4975, 0.0835], ["Ge", 0.7445, 0.7545, 0.0876], ["Ge", 0.3742, 0.1195, 0.0358], ["Ge", 0.371, 0.6165, 0.0365], ["Ge", 0.8711, 0.121, 0.0411], ["Ge", 0.8711, 0.6191, 0.05], ["Si", 0.1259, 0.3824, 0.0405], ["Si", 0.1281, 0.8739, 0.0431], ["Si", 0.6369, 0.3776, 0.0422], ["Si", 0.6155, 0.8826, 0.0475], ["Si", 0.2633, 0.9663, 0.9975], ["Si", 0.2123, 0.5281, 0.9955], ["Si", 0.7209, 0.0105, 0.0041], ["Si", 0.7698, 0.497, 0.0025], ["Ge", 0.9668, 0.2855, 0.0026], ["Ge", 0.0063, 0.7285, 0.0072], ["Ge", 0.533, 0.238, 0.9994], ["Ge", 0.4839, 0.7769, 0.9988], ["O", 0.0037, 0.8297, 0.8677], ["O", 0.7511, 0.6428, 0.5802], ["O", 0.0259, 0.5091, 0.7051], ["O", 0.7984, 0.4776, 0.7481], ["Ta", 0.1983, 0.9186, 0.7629], ["O", 0.2788, 0.2207, 0.589], ["O", 0.8904, 0.7056, 0.7128], ["O", 0.1851, 0.0109, 0.9585], ["O", 0.5196, 0.0084, 0.9201], ["O", 0.1892, 0.8676, 0.816], ["Ta", 0.4343, 0.8691, 0.9042], ["O", 0.0414, 0.6954, 0.6043], ["O", 0.2912, 0.3575, 0.7348], ["O", 0.2889, 0.2762, 0.4814], ["Ta", 0.8974, 0.3268, 0.6207], ["O", 0.7583, 0.2794, 0.4869], ["Ta", 0.2074, 0.7187, 0.6069], ["O", 0.7585, 0.8638, 0.8143], ["Ta", 0.15, 0.7434, 0.8623], ["O", 0.934, 0.4337, 0.4649], ["O", 0.2938, 0.7631, 0.8935], ["O", 0.6467, 0.1149, 0.9814], ["Ta", 0.8843, 0.0701, 0.7663], ["O", 0.1985, 0.611, 0.6588], ["O", 0.5217, 0.2493, 0.9422], ["Ta", 0.8646, 0.8886, 0.5199], ["O", 0.6148, 0.7829, 0.6401], ["Ta", 0.3928, 0.3469, 0.8445], ["O", 0.9991, 0.2274, 0.9533], ["O", 0.6069, 0.1254, 0.4529], ["O", 0.9128, 0.7468, 0.9624], ["O", 0.5288, 0.6706, 0.5547], ["Ta", 0.9386, 0.2149, 0.8988], ["O", 0.3134, 0.1655, 0.6802], ["O", 0.1967, 0.8479, 0.5657], ["O", 0.9281, 0.0201, 0.8194], ["O", 0.6343, 0.6445, 0.4498], ["O", 0.056, 0.3039, 0.6099], ["O", 0.8746, 0.1451, 0.6251], ["O", 0.9881, 0.4475, 0.8068], ["O", 0.256, 0.0746, 0.5264], ["Ta", 0.1876, 0.4593, 0.6966], ["O", 0.1261, 0.804, 0.7187], ["O", 0.7446, 0.0251, 0.5156], ["O", 0.8689, 0.2539, 0.8427], ["Ta", 0.6275, 0.5095, 0.7885], ["O", 0.272, 0.8186, 0.6478], ["O", 0.3215, 0.6473, 0.4924], ["O", 0.0811, 0.6086, 0.8911], ["O", 0.1589, 0.6309, 0.8205], ["Ta", 0.9773, 0.0219, 0.6147], ["O", 0.4015, 0.227, 0.7994], ["Ta", 0.5736, 0.1623, 0.7917], ["O", 0.8339, 0.9596, 0.7226], ["O", 0.9092, 0.5056, 0.6264], ["O", 0.2519, 0.0768, 0.76], ["O", 0.2248, 0.8543, 0.4801], ["Ta", 0.1572, 0.948, 0.5212], ["O", 0.7263, 0.0942, 0.7804], ["O", 0.258, 0.5834, 0.7319], ["O", 0.0014, 0.9497, 0.4836], ["O", 0.3024, 0.617, 0.5772], ["O", 0.9622, 0.4937, 0.5425], ["O", 0.1165, 0.0789, 0.6333], ["Ta", 0.4118, 0.5679, 0.5303], ["Ta", 0.9164, 0.6138, 0.5766], ["Ta", 0.8585, 0.512, 0.6953], ["Ta", 0.2842, 0.7208, 0.6996], ["O", 0.438, 0.432, 0.8931], ["O", 0.3341, 0.8381, 0.7415], ["Ta", 0.8449, 0.3555, 0.7985], ["O", 0.005, 0.2351, 0.5168], ["O", 0.4856, 0.4518, 0.8107], ["O", 0.4938, 0.9449, 0.4764], ["O", 0.5511, 0.7711, 0.9466], ["O", 0.7791, 0.8704, 0.5728], ["Ta", 0.5795, 0.0294, 0.5175], ["O", 0.6037, 0.6663, 0.8075], ["O", 0.7193, 0.5931, 0.9681], ["O", 0.1164, 0.6317, 0.9868], ["O", 0.5145, 0.8345, 0.8564], ["O", 0.7851, 0.8229, 0.4741], ["Ta", 0.6397, 0.774, 0.5843], ["Ta", 0.6261, 0.1379, 0.9036], ["Ta", 0.6048, 0.8382, 0.8016], ["O", 0.0217, 0.3702, 0.8864], ["O", 0.7753, 0.7852, 0.8924], ["O", 0.2536, 0.4789, 0.9504], ["Ta", 0.092, 0.4827, 0.851], ["O", 0.8663, 0.4016, 0.985], ["O", 0.3149, 0.9879, 0.8882], ["O", 0.3751, 0.4037, 0.5466], ["O", 0.1038, 0.6304, 0.4576], ["O", 0.0346, 0.9739, 0.7484], ["O", 0.11, 0.2995, 0.6893], ["Ta", 0.2291, 0.1146, 0.9118], ["O", 0.6675, 0.314, 0.784], ["O", 0.955, 0.8902, 0.6504], ["O", 0.495, 0.1688, 0.5351], ["O", 0.2718, 0.398, 0.6488], ["O", 0.5575, 0.9174, 0.5587], ["O", 0.2614, 0.2268, 0.9575], ["O", 0.8319, 0.3533, 0.6755], ["O", 0.5634, 0.2104, 0.854], ["O", 0.6137, 0.8047, 0.7407], ["O", 0.1315, 0.1108, 0.4487], ["O", 0.9183, 0.0391, 0.9021], ["Ta", 0.3454, 0.2024, 0.7362], ["O", 0.5312, 0.9953, 0.797], ["Ta", 0.9564, 0.8507, 0.7075], ["O", 0.3659, 0.8747, 0.9769], ["O", 0.9126, 0.2324, 0.7589], ["O", 0.0993, 0.1473, 0.88], ["Ta", 0.601, 0.6929, 0.6973], ["O", 0.7243, 0.5979, 0.6734], ["O", 0.9332, 0.7415, 0.5338], ["O", 0.8158, 0.3317, 0.5708], ["O", 0.2385, 0.4052, 0.8383], ["O", 0.5116, 0.176, 0.7356], ["Ta", 0.8626, 0.9281, 0.8643], ["Ta", 0.8962, 0.345, 0.5145], ["O", 0.4277, 0.3816, 0.9937], ["Ta", 0.752, 0.7552, 0.9467], ["O", 0.9974, 0.9797, 0.5576], ["Ta", 0.3426, 0.2413, 0.5364], ["O", 0.3377, 0.2323, 0.8868], ["O", 0.4414, 0.6796, 0.6826], ["O", 0.7718, 0.22, 0.916], ["O", 0.752, 0.9122, 0.9685], ["O", 0.5794, 0.5634, 0.7346], ["Ta", 0.3675, 0.3519, 0.941], ["O", 0.7105, 0.0215, 0.8744], ["Ta", 0.2006, 0.2443, 0.6427], ["O", 0.5035, 0.4878, 0.4876], ["O", 0.756, 0.4817, 0.8262]]}, "definitions": "The barrier for holes is the channel's valence edge less the insulator's, and that for electrons is the insulator's conduction edge less the channel's. By our own rule, the glass's valence edge passes over one filled level for every 20 anions, which in oxides usually puts it 0.2 to 0.7 eV under the highest, and with nitrogen can put it further. Its conduction edge passes over up to as many empty levels that are spread over fewer than ten atoms.", "run_times": ["r²SCAN and HSE06 on the channel's crystal in our DFT code (8 atoms): 227 s on 16 vCPUs (AMD EPYC).", "melt, quench and vibrations of the glass with PET-MAD, 6 runs (98 atoms): 900 to 1,981 s each on 4 vCPUs (AMD EPYC, Intel Xeon).", "r²SCAN relaxation of the glass in our DFT code, 6 runs (98 atoms): 135 to 507 s each on 16 vCPUs (AMD EPYC, Intel Xeon).", "levels of the glass in our DFT code, once with HSE06 and twice with dielectric-dependent PBE0, 6 runs (98 atoms): 205 to 414 s each on 16 vCPUs (AMD EPYC).", "melt and quench of the insulator on the channel with PET-MAD, 10 runs (223 atoms): 582 to 1,497 s each on 16 vCPUs (AMD EPYC, Intel Xeon).", "r²SCAN relaxation of the stack in our DFT code, 10 runs (223 atoms): 195 to 1,107 s each on 16 vCPUs (AMD EPYC, Intel Xeon)."]}